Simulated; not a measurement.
{"formula": "RbKZrBr6", "space_group": "P-31c", "property": "Bader charges", "method": {"name": "r²SCAN+rVV10, with Bader's analysis of the density", "program": "our DFT code", "known_error": "In our tests on over 100 crystals, our DFT code's and VASP's mean charges of an element differed by 0.01 e in the median, and by about 0.3 e at most, in perchlorates, where our DFT code's match a calculation with all the electrons."}, "notes": ["A Bader charge is not an oxidation state: in a salt it's usually smaller, and in an alloy it also counts how the atoms share the space.", "Our own script averages the atoms' charges, and gives any maximum of the density on a bond between two like atoms of a non-metal or metalloid to those atoms.", "The remaining notes are on the crystal's structure and ground state.", "The gap of a halide in r²SCAN+rVV10 is typically 25 to 35% too narrow, by our tests."], "values": {"mean_charges_e": {"Rb": 0.86, "K": 0.86, "Zr": 2.3, "Br": -0.67}, "mean_basin_volumes_Å3": {"Rb": 29.4, "K": 22.4, "Zr": 12.7, "Br": 42.8}}, "structure": {"cell": {"a": 7.911, "c": 12.642}, "sites": [["Rb", "2b", 0, 0, 0], ["K", "2c", "1/3", "2/3", 0.25], ["Zr", "2d", "2/3", "1/3", 0.25], ["Br", "12i", 0.0583, 0.3992, 0.6291]], "relaxed_in": "r²SCAN+rVV10", "starting_structure": "a calculated one from the Alexandria database"}, "ground_state": {"method": "r²SCAN+rVV10", "program": "our DFT code", "energy_above_hull_meV_per_atom": 67, "magnetic_order": "none"}, "notes_on_the_results": {"notes": ["The basins leave out 6% of the cell, where the density is under 0.001 electrons per bohr³."]}, "run_times": {"this_property": ["Our DFT code, r²SCAN+rVV10 single point with Bader charges (18 atoms, 75 k-points): 10 s on 16 vCPUs (AMD EPYC)."]}}